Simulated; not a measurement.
{"formula": "Sr2GeSe2S2", "space_group": "Ama2", "property": "band gap under pressure", "method": {"name": "r²SCAN+rVV10, from cells of slightly less and more volume with the shape and atoms relaxed, at 0 K", "program": "dft", "known_error": "In our tests of r²SCAN on nine mostly stiff crystals without moments, the gap's dE/d ln V was on average 1.0 eV from the measured one and its dE/dP 7 meV per GPa, though a soft crystal's error per GPa can be many times that."}, "notes": ["The remaining notes are on the crystal's structure and ground state.", "The gap in r²SCAN+rVV10 is typically 20 to 30% too narrow, by our tests."], "caution": "Some of these results are doubtful; see the notes after them.", "values": {"gap_slope_with_pressure_meV_per_GPa": null, "gap_slope_with_log_volume_eV": null, "least_direct_gap_slope_with_log_volume_eV": -0.71, "hydrostatic_bulk_modulus_GPa": 38.8}, "structure": {"cell": {"a": 10.034, "b": 10.278, "c": 7.245}, "sites": [["Sr", "4a", 0, 0, 0], ["Sr", "4b", 0.25, 0.1815, 0.4553], ["Ge", "4b", 0.25, 0.2818, 0.9604], ["Se", "8c", 0.0583, 0.2917, 0.1479], ["S", "4b", 0.25, 0.0867, 0.8275], ["S", "4b", 0.25, 0.4295, 0.7341]], "relaxed_in": "r²SCAN+rVV10", "starting_structure": "a calculated one, made by putting other elements into a structure from the Materials Project or the Crystallography Open Database and relaxing it with the learned potential PET-OMat"}, "ground_state": {"method": "r²SCAN+rVV10", "program": "dft", "energy_above_hull_meV_per_atom": 0, "band_gap_eV": 2.59, "magnetic_order": "none"}, "notes_on_the_results": {"notes": ["With 2% less and more volume (steps of 0.02 in ln V), and the shape and atoms relaxed, the pressure changes by +0.81 and −0.74 GPa, which is a bulk modulus of 38.8 GPa. Each 1% of volume changes a by 0.33%, b by 0.47% and c by 0.20%.", "The r²SCAN+rVV10 gap changes by −21 meV when squeezed and by −12 meV when stretched. Those make no single slope, as the top of the valence bands moves to another k-point when stretched. The squeezed side alone gives a dE/d ln V of 1.07 eV and the stretched side −0.62, and neither counts as a result.", "The least direct gap changes by +15 meV when squeezed and by −14 meV when stretched, so its dE/d ln V is −0.71 eV and its dE/dP is 18.3 meV per GPa.", "A slope of under 1 eV in the volume is within the method's error, so even its sign is unsure."]}, "run_times": {"this_property": ["r²SCAN+rVV10 relaxation in a fixed cell, 6 runs (14 atoms, 108 k-points): from 24 s (4 steps) to 52 s (5 steps) on 16 vCPUs (AMD EPYC), summing to 3.2 min.", "r²SCAN+rVV10 single point with band energies, 3 runs (14 atoms, 32 k-points, bands at 23 k-points): 11 to 16 s each on 16 vCPUs (AMD EPYC), summing to 40 s.", "Together these used 63 vCPU-minutes."]}}